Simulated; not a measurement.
{"formula": "Sr2MnInSe5", "space_group": "Cmc2_1", "property": "plasma frequency and Fermi velocity", "method": {"name": "r²SCAN+rVV10", "program": "The DFT code and BoltzTraP2 26.3.1", "known_error": "In our tests on 28 metals, its plasma frequencies missed the measured ones by 13% in the median and were mostly too high, most of all in the magnets Fe and FeSn, at 1.7 and 2.6 times the measured."}, "notes": ["BoltzTraP2 interpolated the bands from 564 irreducible k-points. The sums over the Fermi surface are at 300 K, without spin–orbit coupling. The plasma frequency is Drude's, unscreened. All electrons are taken to have one mean free path λ, which isn't calculated. Correlations that make electrons heavier are left out.", "These are the figures of the magnetic order that is given, and can change much with that order.", "The remaining notes are on the crystal's structure and ground state.", "Without a U, r²SCAN+rVV10 can turn an insulating sulfide or selenide with moments into a metal, as r²SCAN did GaV₄S₈ in our tests, though most such metals had no gap in HSE06 either.", "r²SCAN+rVV10 can give a metal moments that are too large, or that the real one lacks, and can choose the wrong order."], "caution": "Some of these results are doubtful; see the notes after them.", "values": {"plasma_frequency_eV": 1.24, "rms_fermi_velocity_1e5_m_per_s": 2.41, "resistivity_times_mean_free_path_1e-16_ohm_m2": 91.3, "lowest_plasma_frequency_eV": 1.05, "highest_plasma_frequency_eV": 1.34, "resistivity_times_mean_free_path_along_best_axis_1e-16_ohm_m2": 82.4, "resistivity_times_mean_free_path_along_worst_axis_1e-16_ohm_m2": 109, "spin_polarisation_of_current_percent": 100}, "structure": {"cell": {"a": 4.059, "b": 18.279, "c": 12.868}, "sites": [["Sr", "4a", 0, 0.1042, 0], ["Sr", "4a", 0, 0.1299, 0.3535], ["Mn", "4a", 0, 0.228, 0.6268], ["In", "4a", 0, 0.4364, 0.2132], ["Se", "4a", 0, 0.059, 0.592], ["Se", "4a", 0, 0.2729, 0.9939], ["Se", "4a", 0, 0.2939, 0.2555], ["Se", "4a", 0, 0.3662, 0.669], ["Se", "4a", 0, 0.4975, 0.3881]], "relaxed_in": "r²SCAN+rVV10", "starting_structure": "a calculated one from the Alexandria database"}, "ground_state": {"method": "r²SCAN+rVV10", "program": "dft", "energy_above_hull_meV_per_atom": 73, "magnetic_order": "ferromagnetic"}, "notes_on_the_results": {"notes": ["The plasma frequency is 1.34 eV along a, 1.30 along c and 1.05 along b, with a root mean square of 1.24.", "The resistivity times λ is 82.4 × 10⁻¹⁶ Ω m² along b, 86.3 along a and 109 along c, with a harmonic mean of 91.3.", "The mean plasma frequency is 1.24 eV for the majority spin and 0.00 eV for the minority spin, which add in squares. In these sums the two spins have 0.27 and 0.00 states per eV and atom. With one relaxation time, the current's spin polarisation is 100%, in favour of the majority spin.", "In this method it has few carriers, whose number rests on a slight overlap of the bands, so these figures are only rough."]}, "run_times": {"this_property": ["r²SCAN+rVV10 single point with band energies, 8 runs (18 atoms, 192 k-points, spin-polarised): from 78 s (bands at 48 k-points) to 5.1 min (bands at 320 k-points) on 16 vCPUs (AMD EPYC), summing to 27 min.", "BoltzTraP2, band interpolation and Boltzmann transport, 4 runs (18 atoms): from 2 s (8 bands, 48 irreducible k-points) to 3 s (8 bands, 564 irreducible k-points) on 4 vCPUs (Intel Xeon), summing to 10 s.", "Together these used 7.2 vCPU-hours."]}}